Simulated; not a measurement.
{"formula": "C8H10N4O5", "space_group": "P-1", "property": "electric field gradients and quadrupole couplings", "method": {"name": "r²SCAN+rVV10", "program": "dft", "known_error": "In our tests on 74 crystals, 83 quadrupole couplings of various elements lay typically 10% from the measured ones, and within 25% four times in five, though small ones can be far off."}, "notes": ["The gradients are for atoms at rest. Vzz is the tensor's principal value of largest size. A coupling is the size of eQVzz/h, for the isotope's tabulated quadrupole moment Q (Stone, IAEA, INDC(NDS)-0833, 2021). A site's number counts its element's sites in the structure's order.", "Our tests had no ²H, and no ¹⁴N in a molecule. Where water or a CH₃, NH₃ or NH₄ group turns, a measured coupling is an average, and can be far smaller.", "The remaining notes are on the crystal's structure and ground state.", "In a crystal of molecules, the gap in r²SCAN+rVV10 was typically 35 to 45% narrower than by G₀W₀ in our tests."], "caution": "Some of these results are doubtful; see the notes after them.", "values": {"sites": {"C1": {"Vzz_1e21_V_per_m2": 3.56, "asymmetry": 0.2}, "C2": {"Vzz_1e21_V_per_m2": 3.44, "asymmetry": 0.24}, "C3": {"Vzz_1e21_V_per_m2": -3.8, "asymmetry": 0.74}, "C4": {"Vzz_1e21_V_per_m2": 2.19, "asymmetry": 0.36}, "C5": {"Vzz_1e21_V_per_m2": 3.92, "asymmetry": 0.3}, "C6": {"Vzz_1e21_V_per_m2": 4.48, "asymmetry": 0.1}, "C7": {"Vzz_1e21_V_per_m2": -3.98, "asymmetry": 0.77}, "C8": {"Vzz_1e21_V_per_m2": 2.86, "asymmetry": 0.13}, "H1": {"Vzz_1e21_V_per_m2": 3.38, "asymmetry": 0.15, "isotope": "2H", "quadrupole_coupling_size_MHz": 0.234, "highest_NQR_line_MHz": 0.184}, "H2": {"Vzz_1e21_V_per_m2": 2.5, "asymmetry": 0.13, "isotope": "2H", "quadrupole_coupling_size_MHz": 0.173, "highest_NQR_line_MHz": 0.135}, "H3": {"Vzz_1e21_V_per_m2": 2.95, "asymmetry": 0.19, "isotope": "2H", "quadrupole_coupling_size_MHz": 0.204, "highest_NQR_line_MHz": 0.162}, "H4": {"Vzz_1e21_V_per_m2": 3.2, "asymmetry": 0.17, "isotope": "2H", "quadrupole_coupling_size_MHz": 0.221, "highest_NQR_line_MHz": 0.175}, "H5": {"Vzz_1e21_V_per_m2": 2.73, "asymmetry": 0.12, "isotope": "2H", "quadrupole_coupling_size_MHz": 0.189, "highest_NQR_line_MHz": 0.147}, "H6": {"Vzz_1e21_V_per_m2": 2.57, "asymmetry": 0.08, "isotope": "2H", "quadrupole_coupling_size_MHz": 0.177, "highest_NQR_line_MHz": 0.137}, "H7": {"Vzz_1e21_V_per_m2": 3.42, "asymmetry": 0.15, "isotope": "2H", "quadrupole_coupling_size_MHz": 0.236, "highest_NQR_line_MHz": 0.186}, "H8": {"Vzz_1e21_V_per_m2": 2.83, "asymmetry": 0.01, "isotope": "2H", "quadrupole_coupling_size_MHz": 0.195, "highest_NQR_line_MHz": 0.147}, "H9": {"Vzz_1e21_V_per_m2": 2.77, "asymmetry": 0.08, "isotope": "2H", "quadrupole_coupling_size_MHz": 0.191, "highest_NQR_line_MHz": 0.148}, "H10": {"Vzz_1e21_V_per_m2": 2.91, "asymmetry": 0.05, "isotope": "2H", "quadrupole_coupling_size_MHz": 0.201, "highest_NQR_line_MHz": 0.154}, "O1": {"Vzz_1e21_V_per_m2": 21.5, "asymmetry": 0.81, "isotope": "17O", "quadrupole_coupling_size_MHz": 13.3, "highest_NQR_line_MHz": 3.64}, "O2": {"Vzz_1e21_V_per_m2": -14.0, "asymmetry": 0.4, "isotope": "17O", "quadrupole_coupling_size_MHz": 8.66, "highest_NQR_line_MHz": 2.52}, "O3": {"Vzz_1e21_V_per_m2": -13.8, "asymmetry": 0.33, "isotope": "17O", "quadrupole_coupling_size_MHz": 8.52, "highest_NQR_line_MHz": 2.5}, "O4": {"Vzz_1e21_V_per_m2": 21.4, "asymmetry": 0.84, "isotope": "17O", "quadrupole_coupling_size_MHz": 13.2, "highest_NQR_line_MHz": 3.59}, "O5": {"Vzz_1e21_V_per_m2": 21.5, "asymmetry": 0.81, "isotope": "17O", "quadrupole_coupling_size_MHz": 13.3, "highest_NQR_line_MHz": 3.62}, "N1": {"Vzz_1e21_V_per_m2": -6.02, "asymmetry": 0.36, "Vzz_axis": "at 86° to the line to its nearest atom, an H", "isotope": "14N", "quadrupole_coupling_size_MHz": 2.98, "highest_NQR_line_MHz": 2.5}, "N2": {"Vzz_1e21_V_per_m2": -6.82, "asymmetry": 0.25, "Vzz_axis": "at 87° to the line to its nearest atom, an H", "isotope": "14N", "quadrupole_coupling_size_MHz": 3.37, "highest_NQR_line_MHz": 2.74}, "N3": {"Vzz_1e21_V_per_m2": -2.43, "asymmetry": 0.08, "Vzz_axis": "at 89° to its shortest bond (to C)", "isotope": "14N", "quadrupole_coupling_size_MHz": 1.2, "highest_NQR_line_MHz": 0.925}, "N4": {"Vzz_1e21_V_per_m2": -0.31, "asymmetry": 0.17, "Vzz_axis": "at 83° to its shortest bond (to O)", "isotope": "14N", "quadrupole_coupling_size_MHz": 0.151, "highest_NQR_line_MHz": 0.12}}}, "structure": {"cell": {"a": 5.438, "b": 5.935, "c": 15.514, "alpha": 98.93, "beta": 93.15, "gamma": 100}, "sites": [["C", "2i", 0.0862, 0.2244, 0.3983], ["C", "2i", 0.0866, 0.2099, 0.9247], ["C", "2i", 0.1455, -0.0015, 0.7768], ["C", "2i", 0.1723, 0.0183, 0.8668], ["C", "2i", 0.1935, 0.8156, 0.631], ["C", "2i", 0.2942, 0.8631, 0.9034], ["C", "2i", 0.3449, 0.6757, 0.7595], ["C", "2i", 0.3808, 0.6911, 0.8491], ["H", "2i", -0.0041, 0.2647, 0.5261], ["H", "2i", 0.067, 0.1192, 0.7427], ["H", "2i", 0.1337, 0.5478, 0.0708], ["H", "2i", 0.1728, 0.7382, 0.1708], ["H", "2i", 0.281, 0.6773, 0.5991], ["H", "2i", 0.2883, 0.9787, 0.6138], ["H", "2i", 0.3108, 0.2712, 0.5115], ["H", "2i", 0.3196, 0.8784, 0.9739], ["H", "2i", 0.4075, 0.5455, 0.714], ["H", "2i", 0.4769, 0.5693, 0.8757], ["O", "2i", 0.0329, 0.6806, 0.3387], ["O", "2i", 0.1863, 0.273, 1.0005], ["O", "2i", 0.2459, 0.2159, 0.3455], ["O", "2i", 0.3807, 0.759, 0.421], ["O", "2i", 0.3867, 0.7406, 0.2799], ["N", "2i", 0.0947, 0.6938, 0.1079], ["N", "2i", 0.1343, 0.2632, 0.485], ["N", "2i", 0.2315, 0.8296, 0.7256], ["N", "2i", 0.2681, 0.7264, 0.3464]], "relaxed_in": "r²SCAN+rVV10", "starting_structure": "a measured one from the Crystallography Open Database"}, "ground_state": {"method": "r²SCAN+rVV10", "program": "dft", "energy_above_hull_meV_per_atom": 308, "magnetic_order": "none"}, "notes_on_the_results": {"notes": ["By Löwdin's projections, N1's p orbital along the axis of Vzz holds 1.62 electrons, and the two across it 1.30 each on average; N2's p orbital along the axis of Vzz holds 1.64 electrons, and the two across it 1.30 each on average; N3's p orbital along the axis of Vzz holds 1.35 electrons, and the two across it 1.21 each on average. These counts move charge from anions to cations, so they compare only between sites with like neighbours, and to about 0.03 electron. In our tests such counts followed large changes of a gradient, but not always those of about 10%.", "Where the asymmetry is near 1, Vzz's sign and axis say little."]}, "run_times": {"this_property": ["r²SCAN+rVV10 single point with electric field gradients (54 atoms, 98 k-points): 25 s on 16 vCPUs (AMD EPYC).", "r²SCAN+rVV10 single point (54 atoms, 98 k-points): 38 s on 16 vCPUs (AMD EPYC).", "Together these used 17 vCPU-minutes."]}}